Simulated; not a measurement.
{"formula": "LaInO3", "space_group": "Pnma", "property": "relaxed structure and ground state", "method": {"name": "LAK", "program": "VASP 6.6.1", "in_general": "The crystal is relaxed with density functional theory in VASP, a plane-wave PAW code, using LAK, a meta-GGA functional, with spin. DFT starts from a learned potential's guess (PET-MAD or PET-OMat) where that lies near the starting structure, and from the starting structure too where the guess goes far. A few collinear magnetic orders are tried wherever a moment survives, and the relaxation keeps the starting symmetry unless such an order lowers it. All this is at 0 K, for perfectly ordered crystals, without zero-point energy, spin–orbit coupling, a Hubbard U or long-range dispersion forces. VASP gives the energies, forces and stresses, and our own optimiser moves the atoms and the cell, with the stress corrected for the finite cutoff."}, "values": {"volume_Å3_per_atom": 14.51, "density_g_per_cm3": 6.91, "formation_energy_eV_per_atom": -2.852, "band_gap_eV": 3.62, "least_direct_gap_eV": 3.62, "magnetic_order": "none"}, "structure": {"cell": {"a": 6.002, "b": 8.348, "c": 5.792}, "sites": [["La", "4c", 0.0505, 0.25, 0.4862], ["In", "4a", 0, 0, 0], ["O", "4c", 0.4533, 0.25, 0.6139], ["O", "8d", 0.1972, 0.5599, 0.6951]], "relaxed_in": "LAK", "starting_structure": "a measured one from the Crystallography Open Database", "before_relaxation": {"space_group": "Pnma", "cell": {"a": 5.94, "b": 8.216, "c": 5.723}, "sites": [["La", "4c", 0.0551, 0.25, 0.4831], ["In", "4a", 0, 0, 0], ["O", "4c", 0.471, 0.25, 0.615], ["O", "8d", 0.209, 0.5623, 0.692]]}}, "measured": ["Measured at 295 K: a = 5.940 Å, b = 8.216 Å and c = 5.723 Å (Park et al., Acta Crystallographica C, 2003; COD 2013696). The relaxed volume is 3.9% larger. In the measured cell, the relaxed fractional coordinates put every atom within 0.11 Å of its measured place."], "notes_on_the_results": {"notes": ["Relaxed LaInO₃: space group Pnma, 20 atoms in the primitive cell, 14.51 Å³ per atom, 6.91 g/cm³", "Neighbours: La has 8 O at 2.39 to 2.99 Å [1 more O at 3.52 Å]. In has 6 O (2 at 2.18, 2 at 2.20 and 2 at 2.21 Å) [InO₆ octahedron]. O1 has 2 In at 2.21 Å and 2 La at 2.39 and 2.53 Å. O2 has 2 In at 2.18 and 2.20 Å and 3 La (1 at 2.41, 1 at 2.77 and 1 at 2.99 Å). The shortest La–In distance is 3.41 Å.", "Formation energy: −2.852 eV per atom, from double hcp La (space group P6_3/mmc, antiferromagnetic in LAK, unlike the real metal), tetragonal In (space group I4/mmm) and O₂ molecules.", "Magnetism: no moments survive from a start with parallel spins.", "Band gap (LAK): 3.62 eV, direct, at Γ."]}, "run_times": {"this_calculation": ["VASP, LAK single point, 2 runs (20 atoms): 20 min (24 k-points, spin-polarised, light settings) and 23 min (72 k-points) on 4 vCPUs (Intel Xeon).", "The learned potential PET-OMat, finite-difference Hessian to precondition DFT's relaxation (20 atoms): 11 s on 4 vCPUs (AMD EPYC).", "VASP, LAK relaxation (20 atoms, 24 k-points, 4 steps): 19 min on 16 vCPUs (AMD EPYC).", "VASP, LAK single point with band energies (20 atoms, 36 k-points, bands at 76 k-points): 16 min on 16 vCPUs (AMD EPYC).", "Together these used 12 vCPU-hours."]}}